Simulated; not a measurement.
{"formula": "LiAu2Br5", "space_group": "P1", "property": "effective masses", "method": {"name": "r²SCAN+rVV10 without spin–orbit coupling or phonons, as the bare bands' conductivity masses, averaged over each edge's carriers at 300 K", "program": "The DFT code and BoltzTraP2 26.3.1", "known_error": "We have no test on the edges of a gap that may lie between d levels, whose masses depend strongly on the functional."}, "notes": ["A carrier's mass is the harmonic mean over directions.", "The distance to the next band is the least at one k-point, among the states within 0.1 eV of the edge.", "Spin–orbit coupling on its heavy atoms can change the masses markedly.", "Coordinates of k are in the reciprocal axes of the conventional cell."], "caution": "Some of these results are doubtful; see the notes after them.", "values": {"electron_mass_mₑ": 1.9, "electron_masses_by_direction_mₑ": {"at 19° from [1−10]": 0.79, "at 5° from c": 3.8, "at 15° from the normal to the bc plane": 11}, "electron_mass_within_layers_mₑ": 1.4, "electron_density_of_states_mass_mₑ": 3.3, "effective_density_of_conduction_states_at_300_K_per_cm3": 1.5e+20, "conduction_bottom_at": "zone-boundary point k = (0, 0.5, −0.5)", "distance_to_the_next_conduction_band_eV": 2.87, "hole_mass_mₑ": 1.4, "hole_masses_by_direction_mₑ": {"at 17° from [1−10]": 0.55, "at 18° from the normal to the ab plane": 4.9, "at 8° from [110]": 11}, "hole_mass_within_layers_mₑ": 1.1, "hole_density_of_states_mass_mₑ": 3.8, "effective_density_of_valence_states_at_300_K_per_cm3": 1.9e+20, "valence_top_at": "zone-boundary point k = (0.5, 0, 0)", "distance_to_the_next_valence_band_eV": 0.38}, "structure": {"cell": {"a": 6.676, "b": 6.626, "c": 7.115, "alpha": 103.91, "beta": 124.64, "gamma": 97.45}, "sites": [["Li", "1a", 0, 0, 0], ["Au", "1a", 0.6898, 0.1637, 0.2884], ["Au", "1a", 0.905, 0.4989, 0.959], ["Br", "1a", 0.1508, 0.2787, 0.8784], ["Br", "1a", 0.4103, 0.9694, 0.3489], ["Br", "1a", 0.7224, 0.7637, 0.0816], ["Br", "1a", 0.7766, 0.6235, 0.6213], ["Br", "1a", 1.0362, 0.3789, 0.3071]], "relaxed_in": "r²SCAN+rVV10", "starting_structure": "a calculated one from the Alexandria database"}, "ground_state": {"method": "r²SCAN+rVV10", "program": "dft", "energy_above_hull_meV_per_atom": 90, "magnetic_order": "none"}, "notes_on_the_results": {"notes": ["HSE06 puts the valence top at zone-boundary point k = (0, 0.5, −0.5), so the holes' masses may differ from these.", "The remaining notes are on the crystal's structure and ground state.", "The crystal's relaxation moved far from the starting structure.", "In our tests on compounds of Rh, Ir, Pd, Pt or Au with oxygen or a halogen, so narrow a gap in r²SCAN+rVV10 was typically 45 to 65% narrower than HSE06's, which may itself be too wide."]}, "run_times": {"this_property": ["r²SCAN+rVV10 single point with band energies, 5 runs (8 atoms, 120 k-points): from 15 s (bands at 127 k-points) to 21 s (bands at 286 k-points) on 16 vCPUs (Intel Xeon), summing to 91 s.", "BoltzTraP2, band interpolation and Boltzmann transport (8 atoms, 3 bands, 652 irreducible k-points): 8 s on 4 vCPUs (Intel Xeon).", "Together these used 25 vCPU-minutes."]}}